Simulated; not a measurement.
{"formula": "Ba2LaSbO6", "space_group": "R-3", "property": "point defect", "of": {"defect": "N on O's site"}, "method": {"name": "DD-RSH-CAM supercell at one k-point, with the atoms held where r²SCAN left them after a search in PBEsol, and corrected for its size", "program": "Our DFT code for the hybrid's energies, with VASP 6.6.1 for the search and the defect's orbitals, our DFT code for the band gap and the permittivities, and pydefect 0.10.1 for the correction", "known_error": "Four deep acceptors' levels were 0.4 to 1.2 eV deeper than measured. Those checks against measurement, and any on this hybrid's levels in the notes, took its energies from VASP, and weren't repeated with our DFT code's, which are used here."}, "notes": ["Charges from +3 to −1 were calculated, in a supercell of 60 atoms whose images lie 10.5 Å apart. There, at one mean-value k-point, away from Γ, VASP relaxed 18 defect structures with PBEsol, and then, with r²SCAN, the best at each charge that the defect held. A relaxation stops, often at its first step in the second functional, once it is predicted to gain under 4 meV more in the first or 8 meV in the second, and that gain is counted. One that runs out of steps may have up to 50 meV left. The size correction (after Kumagai and Oba) uses a static permittivity of 20 to 27 by axis.", "The remaining notes are on the crystal's structure and ground state.", "The gap in r²SCAN is typically 20 to 30% too narrow, by our tests."], "caution": "Some of these results are doubtful; see the notes after them.", "values": {"host_band_gap_eV": 7.24, "stable_charges": null, "transition_levels": [{"charges": "+3/+2", "above_valence_band_eV": null, "below_conduction_band_eV": null}, {"charges": "+2/0", "above_valence_band_eV": null, "below_conduction_band_eV": null}, {"charges": "0/-1", "above_valence_band_eV": 3.36, "below_conduction_band_eV": 3.88}]}, "structure": {"cell": {"a": 6.14, "c": 14.852}, "sites": [["Ba", "6c", 0, 0, 0.2517], ["La", "3a", 0, 0, 0], ["Sb", "3b", 0, 0, 0.5], ["O", "18f", 0.031, 0.4669, 0.2441]], "relaxed_in": "r²SCAN", "starting_structure": "a calculated one from the Materials Project"}, "ground_state": {"method": "r²SCAN", "program": "our DFT code", "energy_above_hull_meV_per_atom": 0, "magnetic_order": "none"}, "notes_on_the_results": {"notes": ["VASP then ran DD-RSH-CAM on five of the defect's structures and on the perfect cell, with the atoms held. Those are the states that were stable in r²SCAN or might become so, and the hybrid hasn't tested any other charge. The valence-band top is the perfect cell's highest level, moved by r²SCAN's step from its k-point to the true top, and the gap of 7.2 eV is DD-RSH-CAM's by our DFT code. These values leave out spin–orbit coupling, which hardly changes the ground state's gap. DD-RSH-CAM's share of exact exchange falls from 100% at short range to 25% at long range, which is the inverse of the crystal's electronic permittivity, and is half way between at 0.3 Å. Our DFT code then ran each of VASP's DD-RSH-CAM supercells again, with its own PAW files, starting from VASP's spins, and sought no other spin. The hybrid's energies and forces, the potentials for its size corrections and the perfect cell's levels are all our DFT code's. VASP's runs give only the shapes and heights of the defect's orbitals, which decide whether a state counts, and the atoms' shares of the spin.", "The level (0/−1) lies 3.36 eV above the valence-band top and 3.88 eV below the conduction-band bottom.", "At a charge of −1, it has 1 Sb at 1.99 Å, 1 La at 2.30 Å and 1 Ba at 2.85 Å, where O had 1 Sb at 2.00 Å, 1 La at 2.37 Å and 1 Ba at 2.78 Å. At a charge of 0, with one unpaired electron and 81% of the atoms' spin on one N, it has 1 Sb at 2.05 Å, 1 La at 2.45 Å and 1 Ba at 2.85 Å, where O had 1 Sb at 2.00 Å, 1 La at 2.37 Å and 1 Ba at 2.78 Å. At a charge of +2, with one unpaired electron and 65% of the atoms' spin on one N, it has 1 O at 1.36 Å and 1 Sb at 2.07 Å, where O had 1 Sb at 2.00 Å, 1 La at 2.37 Å and 1 Ba at 2.78 Å (of which 1 Ba is now 3.81 Å away and 1 La is now 2.76 Å away), and lies 1.0 Å off the site, and one O atom has moved 0.8 Å off its site. At a charge of +3, it has 1 O at 1.28 Å and 1 Sb at 2.06 Å, where O had 1 Sb at 2.00 Å, 1 La at 2.37 Å and 1 Ba at 2.78 Å (of which 1 Ba is now 4.14 Å away and 1 La is now 2.91 Å away), and lies 1.2 Å off the site, and one O atom has moved 0.9 Å off its site.", "At a charge of +3, DD-RSH-CAM leaves a force of 1.3 eV/Å, net of any in the perfect cell, on an atom, so that state might gain up to some tenths of an eV by relaxing.", "Much of the conduction-band bottom lies on La, whose 4f levels r²SCAN misplaces, so the defect's levels are less sure than usual.", "No charge more positive than +3 was calculated, though it may reach one, so a level may be missing. Only the nearest neighbours are listed, so longer bonds may be left out.", "In the study in r²SCAN, the last hole at a charge of +3 is bound hardly more deeply, if at all, than one that traps itself in the perfect crystal, which gains 0.60 eV with its self-interaction avoided. So it may belong or pass to the host, and that charge may not be stable. In our tests on nine oxides of Zn, Cd or main-group metals, DD-RSH-CAM's gap was always wider than the measured one, by 0.7 eV on average. So this gap may be too wide, and levels may lie nearer one edge or both than is given.", "With two or more holes, this defect may have a lower structure than the search found, since the atoms around it can then bond or move in more ways than were tried. So the values that this is likeliest to change aren't given, and the others are for the structures that were found."]}, "run_times": {"this_property": ["Our DFT code, r²SCAN DFPT permittivity and Born charges with their ground state (10 atoms, 4×4×4 k-mesh, further k-points of its own for the field's response): 11 s on 16 vCPUs (AMD EPYC).", "Our DFT code, RPA@r²SCAN dielectric matrix at one q-point with its ground state (10 atoms, 4 k-points, 674 empty bands, 150 eV screening cutoff): 10 s on 16 vCPUs (AMD EPYC).", "Our DFT code, DD-RSH-CAM single point (10 atoms, 3×3×3 k-mesh): 22 s on 16 vCPUs (AMD EPYC).", "Our DFT code, DD-RSH-CAM's screened stand-in single point with band energies (10 atoms, 3×3×3 k-mesh, bands at 1 k-point): 28 s on 16 vCPUs (AMD EPYC).", "Our DFT code, r²SCAN single point (10 atoms, 4×4×4 k-mesh): 7 s on 4 vCPUs (AMD EPYC).", "Our DFT code, HSE06 single point with band energies (10 atoms, 3×3×3 k-mesh, bands at 1 k-point): 16 s on 16 vCPUs (AMD EPYC).", "Our DFT code, r²SCAN single point with band energies (10 atoms, 5×5×5 k-mesh, bands at 4 k-points): 10 s on 4 vCPUs (AMD EPYC).", "Our DFT code, r²SCAN DFPT Γ-point phonons, permittivity and Born charges with their ground state (10 atoms, 4×4×4 k-mesh, further k-points of its own for the field's response): 22 s on 16 vCPUs (AMD EPYC).", "pydefect, finite-size charge corrections, 28 runs: 2 to 3 s each on 4 vCPUs (AMD EPYC), summing to 70 s.", "Our DFT code, DD-RSH-CAM single point of a supercell, 6 runs (60 atoms, 1 k-point): from 3.9 min to 23 min (spin-polarised) on 4 vCPUs (Intel Xeon), summing to 55 min.", "Its runs, timed or not, include those on the perfect crystal, and the semilocal search for the defect's structures."]}}